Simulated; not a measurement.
{"formula": "Ba2PtAu6Zn", "space_group": "C2/m", "property": "relaxed structure and formation energy", "method": {"name": "r²SCAN", "program": "dft", "known_error": "On alloys and other crystals with few anions or none in our tests, it missed measured formation enthalpies by 0.05 eV per atom and volumes by 1.5% on average. Its competing phases and elements may have used any of our builds. Put on one zero, their energies agreed within 0.13 meV per atom in nine of ten, but about one magnetic run in fifty ended in another state."}, "notes": ["A learned potential took the relaxation's first steps, and DFT finished it. No distortion of lower symmetry was looked for, except any that an order of spins or orbitals brings, so the crystal may be unstable against one.", "The values with spin–orbit coupling rest on a further run, with no atom moved. All the others leave it out.", "The hull is built from a list of measured and predicted phases of these elements, in the same method. Most of those were relaxed by a learned potential and then loosely by DFT, which in a few left the potential's cell as it was.", "In our tests the cohesive energies of 22 transition metals missed by 0.4 eV per atom on average, and a compound carries its elements' errors in proportion.", "The states at the Fermi level are averaged over about 0.1 eV.", "A label such as Au1 counts that element's sites, in the structure's order.", "The formation energy is relative to bcc Ba, fcc Pt, fcc Au and hcp Zn.", "Our list of phases has no other structure of this formula, so none was compared."], "structure": {"cell": {"a": 13.024, "b": 5.623, "c": 9.016, "beta": 132.53}, "sites": [["Ba", "4i", 0.2698, 0, 0.8207], ["Pt", "2a", 0, 0, 0], ["Au", "4i", 0.2517, 0, 0.3788], ["Au", "8j", 0.0184, 0.2453, 0.2806], ["Zn", "2d", 0, 0.5, 0.5]], "relaxed_in": "r²SCAN", "before_relaxation": {"source": "a calculated one from the Alexandria database", "space_group": "C2/m", "cell": {"a": 13.29, "b": 5.641, "c": 9.183, "beta": 132.96}, "sites": [["Ba", "4i", 0.2693, 0, 0.8181], ["Pt", "2a", 0, 0, 0], ["Au", "4i", 0.2511, 0, 0.3815], ["Au", "8j", 0.0159, 0.2457, 0.2775], ["Zn", "2d", 0, 0.5, 0.5]]}}, "values": {"formation_energy_eV_per_atom": -0.55, "energy_above_hull_meV_per_atom": 97, "cohesive_energy_eV_per_atom": 3.73, "band_gap_eV": 0.0, "states_at_fermi_level_per_eV_per_atom": 0.39, "unenhanced_sommerfeld_coefficient_mJ_per_K2_per_mol_of_atoms": 0.92, "density_g_per_cm3": 11.72, "volume_Å3_per_atom": 24.33, "magnetic_order": "none", "formation_energy_with_spin_orbit_eV_per_atom": -0.546, "band_gap_with_spin_orbit_eV": 0.0, "states_at_fermi_level_with_spin_orbit_per_eV_per_atom": 0.38, "dimensions_of_bonding": 3, "is_polar": false, "nearest_neighbours_Å": {"Au–Zn": 2.58, "Pt–Au": 2.7, "Ba–Au": 3.25}, "neighbours": {"Ba": "11 Au at 3.25 to 3.84 Å, 2 Pt at 3.60 Å and 2 Zn at 3.86 Å", "Pt": "6 Au (2 at 2.70 and 4 at 2.75 Å) and 4 Ba at 3.60 Å", "Au1": "1 Zn at 2.62 Å, 1 Pt at 2.70 Å, 4 Au (2 at 2.83 and 2 at 2.88 Å) and 3 Ba (2 at 3.25 and 1 at 3.83 Å) [2 more Au at 3.58 Å]", "Au2": "1 Zn at 2.58 Å, 1 Pt at 2.75 Å, 4 Au at 2.76 to 2.88 Å and 4 Ba at 3.40 to 3.84 Å", "Zn": "6 Au (4 at 2.58 and 2 at 2.62 Å)"}, "lowest_mixture_of_other_formulas": [{"formula": "BaAu2", "space_group": "P6/mmm", "share_of_atoms": 0.4, "formation_energy_eV_per_atom": -0.816, "structure_is_from": "the Materials Project"}, {"formula": "BaAu5", "space_group": "P6/mmm", "share_of_atoms": 0.4, "formation_energy_eV_per_atom": -0.486, "structure_is_from": "the Materials Project"}, {"formula": "PtZn", "space_group": "P4/mmm", "share_of_atoms": 0.2, "formation_energy_eV_per_atom": -0.632, "structure_is_from": "the Materials Project"}], "energy_above_that_mixture_meV_per_atom": 97}, "notes_on_the_results": {"notes": ["No lower state came from starting with parallel spins."]}, "run_times": {"relaxation_and_ground_state": ["The learned potential PET-MAD, first guess at the structure, which DFT may not use (10 atoms): 10 s on 4 vCPUs (Intel Xeon).", "r²SCAN single point, 2 runs (10 atoms): 14 s (160 k-points, light settings) and 24 s (45 k-points, spin-polarised) on 4 vCPUs (Intel Xeon).", "r²SCAN single point, 3 runs (10 atoms): from 6 s (160 k-points, spin-polarised, light settings) to 19 s (360 k-points) on 16 vCPUs, summing to 40 s.", "r²SCAN relaxation (10 atoms, 180 k-points, 6 steps): 22 s on 16 vCPUs (Intel Xeon).", "r²SCAN single point with band energies (10 atoms, 180 k-points, bands at 276 k-points): 32 s on 16 vCPUs (Intel Xeon).", "r²SCAN single point with density of states (10 atoms, 75 k-points, 600-point k-mesh for the density of states): 23 s on 16 vCPUs (Intel Xeon).", "r²SCAN+SOC single point with density of states (10 atoms, 75 k-points, 600-point k-mesh for the density of states): 63 s on 16 vCPUs (Intel Xeon).", "Together these used 51 vCPU-minutes."]}}